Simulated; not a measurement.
{"formula": "Ca2Ge", "space_group": "Pnma", "property": "relaxed structure and ground state", "method": {"name": "r²SCAN", "program": "ABINIT 10.8.3", "in_general": "The crystal is relaxed with density functional theory in ABINIT, a plane-wave PAW code, using r²SCAN, a meta-GGA functional, with spin. DFT starts from a learned potential's guess (PET-MAD or PET-OMat) where that lies near the starting structure, and from the starting structure too where the guess goes far. A few collinear magnetic orders are tried wherever a moment survives, and the relaxation keeps the starting symmetry unless such an order lowers it. All this is at 0 K, for perfectly ordered crystals, without zero-point energy, spin–orbit coupling, a Hubbard U or long-range dispersion forces. ABINIT's PAW files are the JTH set, which was made with PBE.", "caveats": ["This is the usual orthorhombic Ca₂Ge. A hexagonal structure has also been reported, whose bonds are implausible."]}, "values": {"volume_Å3_per_atom": 27.77, "density_g_per_cm3": 3.05, "formation_energy_eV_per_atom": -0.73, "band_gap_eV": 0.61, "least_direct_gap_eV": 0.61, "magnetic_order": "none"}, "structure": {"cell": {"a": 7.652, "b": 4.834, "c": 9.007}, "sites": [["Ca", "4c", 0.0187, 0.25, 0.1769], ["Ca", "4c", 0.1531, 0.25, 0.5757], ["Ge", "4c", 0.2537, 0.25, 0.8967]], "relaxed_in": "r²SCAN", "starting_structure": "a calculated one from the Materials Project", "before_relaxation": {"space_group": "Pnma", "cell": {"a": 7.649, "b": 4.851, "c": 9.014}, "sites": [["Ca", "4c", 0.0182, 0.25, 0.1783], ["Ca", "4c", 0.1544, 0.25, 0.5762], ["Ge", "4c", 0.2535, 0.25, 0.8978]]}}, "notes_on_the_results": {"notes": ["Relaxed Ca₂Ge: space group Pnma, 12 atoms in the primitive cell, 27.77 Å³ per atom, 3.05 g/cm³", "Neighbours: Ca1 has 5 Ge (1 at 3.10, 2 at 3.26 and 2 at 3.58 Å) and 6 Ca at 3.54 to 3.74 Å. Ca2 has 4 Ge (3 at 2.99 and 1 at 3.07 Å) and 8 Ca at 3.54 to 3.74 Å. Ge has 9 Ca at 2.99 to 3.58 Å.", "Formation energy: −0.730 eV per atom, from fcc Ca (space group Fm-3m) and Ge (space group Fd-3m).", "Magnetism: no moments survive from a start with parallel spins.", "Band gap (r²SCAN): 0.61 eV, direct, at Γ."]}, "run_times": {"this_calculation": ["ABINIT, r²SCAN single point, 2 runs (12 atoms): 5.2 min (60 k-points) and 6.5 min (16 k-points, spin-polarised, light settings) on 16 vCPUs (AMD EPYC).", "The learned potential PET-OMat, finite-difference Hessian to precondition DFT's relaxation (12 atoms): 8 s on 4 vCPUs (Intel Xeon).", "ABINIT, r²SCAN relaxation (12 atoms, 45 k-points, 4 steps): 14 min on 16 vCPUs (AMD EPYC).", "ABINIT, r²SCAN single point with band energies (12 atoms, 60 k-points, bands at 91 k-points): 19 min on 16 vCPUs (AMD EPYC).", "Together these used 12 vCPU-hours."]}}